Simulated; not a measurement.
{"formula": "Au3VSe4", "space_group": "P-43m", "property": "relaxed structure and formation energy", "method": {"name": "r²SCAN+rVV10", "program": "dft"}, "notes": ["A learned potential took the relaxation's first steps, and DFT finished it. No distortion of lower symmetry was looked for, except any that an order of spins or orbitals brings, so the crystal may be unstable against one.", "The values with spin–orbit coupling rest on a further run, with no atom moved. All the others leave it out.", "The hull is built from a list of measured and predicted phases of these elements, in the same method. Most of those were relaxed by a learned potential and then loosely by DFT, which in a few left the potential's cell as it was.", "In our tests the cohesive energies of 22 transition metals missed by 0.4 eV per atom on average, and a compound carries its elements' errors in proportion.", "The formation energy is relative to fcc Au, bcc V and trigonal Se.", "Our list of phases has no other structure of this formula, so none was compared."], "caution": "Some of these results are doubtful; see the notes after them.", "structure": {"cell": {"a": 5.952}, "sites": [["Au", "3c", 0, 0.5, 0.5], ["V", "1b", 0.5, 0.5, 0.5], ["Se", "4e", 0.2642, 0.2642, 0.2642]], "relaxed_in": "r²SCAN+rVV10", "before_relaxation": {"source": "a calculated one from the Alexandria database", "space_group": "P-43m", "cell": {"a": 6.077}, "sites": [["Au", "3c", 0, 0.5, 0.5], ["V", "1b", 0.5, 0.5, 0.5], ["Se", "4e", 0.268, 0.268, 0.268]]}}, "values": {"formation_energy_eV_per_atom": -0.214, "energy_above_hull_meV_per_atom": 159, "cohesive_energy_eV_per_atom": 3.61, "band_gap_eV": 0.72, "gap_is_direct": false, "least_direct_gap_eV": 0.94, "density_g_per_cm3": 7.54, "volume_Å3_per_atom": 26.36, "magnetic_order": "none", "formation_energy_with_spin_orbit_eV_per_atom": -0.217, "band_gap_with_spin_orbit_eV": 0.73, "least_direct_gap_with_spin_orbit_eV": 0.96, "dimensions_of_bonding": 3, "is_polar": false, "nearest_neighbours_Å": {"V–Se": 2.43, "Au–Se": 2.53}, "neighbours": {"Au": "4 Se at 2.53 Å and 2 V at 2.98 Å [AuSe₄ tetrahedron, angles 103 to 113°]", "V": "4 Se at 2.43 Å and 6 Au at 2.98 Å [VSe₄ tetrahedron]", "Se": "1 V at 2.43 Å and 3 Au at 2.53 Å"}, "lowest_mixture_of_other_formulas": [{"formula": "AuSe", "space_group": "C2/m", "share_of_atoms": 0.6, "formation_energy_eV_per_atom": -0.088, "structure_is_from": "the Materials Project"}, {"formula": "V5Se8", "space_group": "C2/m", "share_of_atoms": 0.325, "formation_energy_eV_per_atom": -0.987, "structure_is_from": "the Materials Project"}, {"formula": "Au", "share_of_atoms": 0.075}], "energy_above_that_mixture_meV_per_atom": 159}, "notes_on_the_results": {"notes": ["Through its 4 Se, Au shares edges with 2 V, and corners with 8 Au (Au–Se–Au 112°). Through its 4 Se, V shares edges with 6 Au.", "The relaxed crystal is itself among the listed phases, one built by analogy with a form of Cu₃VSe₄.", "No lower state came from starting with parallel spins.", "The band gap is indirect, from R to X. The least direct gap lies at a point near k = (0.5, 0.5, 0.28). Here k is in the reciprocal axes of the conventional cell.", "At its size, the gap in r²SCAN+rVV10 is typically 20 to 40% too narrow, by our tests, and can be under half the real one."], "on_the_method": {"known_error": "On compounds with a large volume per atom in our tests, it missed measured formation enthalpies by 0.06 eV per atom and volumes by 1.7% on average. Its competing phases and elements may have used any of our builds. Put on one zero, their energies agreed within 0.13 meV per atom in nine of ten, but about one magnetic run in fifty ended in another state."}}, "run_times": {"relaxation_and_ground_state": ["The learned potential PET-OMat, first guess at the structure, which DFT may not use (8 atoms): 9 s on 4 vCPUs (AMD EPYC).", "r²SCAN+rVV10 single point, 5 runs (8 atoms): from 7 s (54 k-points) to 13 s (54 k-points, spin-polarised) on 4 vCPUs (AMD EPYC), summing to 51 s.", "r²SCAN+rVV10 relaxation (8 atoms, 5×5×5 k-mesh, 5 steps): 16 s on 4 vCPUs (AMD EPYC).", "r²SCAN+rVV10 single point with band energies, 3 runs (8 atoms, 108 k-points): from 13 s (bands at 27 k-points) to 24 s (bands at 53 k-points) on 4 vCPUs (AMD EPYC), summing to 52 s.", "r²SCAN+rVV10+SOC single point with band energies (8 atoms, 54 k-points, bands at 8 k-points): 19 s on 4 vCPUs (AMD EPYC).", "Together these used 9.8 vCPU-minutes."]}}